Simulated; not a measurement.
{"formula": "ZnSc2Se4", "space_group": "Fd-3m", "property": "Seebeck coefficient against doping and temperature", "of": {"carriers": "holes"}, "method": {"name": "Boltzmann equation at a constant relaxation time, on HSE06's bands with spin–orbit coupling, as our own script fitted them to its levels and r²SCAN's", "program": "The DFT code and BoltzTraP2 26.3.1", "known_error": "In our tests on 16 doped crystals with gaps under 1 eV in r²SCAN, it missed 66 measured coefficients by 20 μV/K in the median, and nine in ten by under 70."}, "notes": ["BoltzTraP2 interpolated the bands from 27 k-points that symmetry leaves distinct, and misses further points near the edges by about 1 meV.", "Each mass is that of one parabolic band with as many holes and the same conductivity or Seebeck coefficient. Those are of the holes alone, and count the undoped crystal's own among them.", "While one sign of carrier conducts, the coefficient depends on how the relaxation time changes with energy, and not on its length. The second set of values has scattering in proportion to the density of states, which in doped crystals missed measurements by more, nearly always falling short, and sometimes had the wrong sign.", "The highest power factor is sought among the dopings of 10¹⁷ to 10²¹ per cm³ that give the coefficient the carriers' own sign, and leave the Fermi level within 0.5 eV of the gap.", "Doping only moves the Fermi level in the static crystal's bands, which is crude at 10²¹ per cm³. Phonon drag and polarons are left out, and whether the crystal can be so doped or so heated isn't calculated."], "caution": "Some of these results are doubtful; see the notes after them.", "values": {"net_doping_per_cm3": [1e+18, 1e+19, 1e+20, 1e+21], "seebeck_coefficient_microvolt_per_K": {"300 K": [470, 276, 108, 30], "600 K": [563, 366, 181, 61], "900 K": [528, 423, 233, 91]}, "seebeck_coefficient_with_scattering_by_density_of_states_microvolt_per_K": {"300 K": [417, 225, 71, 5], "600 K": [506, 311, 130, 15], "900 K": [178, 356, 172, 31]}, "conductivity_over_relaxation_time_1e18_per_ohm_m_s": {"300 K": [0.049, 0.49, 4.7, 34], "600 K": [0.046, 0.46, 4.4, 34], "900 K": [0.047, 0.42, 4.1, 32]}, "undoped_seebeck_coefficient_microvolt_per_K": {"600 K": -259, "900 K": -172}, "undoped_seebeck_coefficient_with_scattering_by_density_of_states_microvolt_per_K": {"600 K": -665, "900 K": -457}, "undoped_conductivity_over_relaxation_time_1e18_per_ohm_m_s": {"600 K": 0.00087, "900 K": 0.025}, "undoped_carriers_of_each_sign_per_cm3": {"600 K": 6000000000000000.0, "900 K": 1.9e+17}, "fermi_level_below_the_valence_band_top_eV": {"300 K": [-0.08, -0.01, 0.08, 0.36], "600 K": [-0.21, -0.09, 0.06, 0.34], "900 K": [-0.37, -0.19, 0.01, 0.32]}, "conductivity_mass_in_electron_masses": {"300 K": [0.57, 0.57, 0.6, 0.82], "600 K": [0.62, 0.62, 0.64, 0.84], "900 K": [0.67, 0.67, 0.69, 0.87]}, "seebeck_mass_in_electron_masses": {"300 K": [0.84, 0.84, 0.85, 0.99], "600 K": [0.86, 0.86, 0.88, 1.0], "900 K": [0.9, 0.9, 0.91, 1.1]}, "highest_power_factor_over_relaxation_time_1e10_W_per_m_K2_s": {"300 K": 5.6, "600 K": 15, "900 K": 28}, "doping_at_that_power_factor_per_cm3": {"300 K": 6e+19, "600 K": 2e+20, "900 K": 5e+20}, "seebeck_coefficient_at_that_power_factor_microvolt_per_K": {"300 K": 137, "600 K": 136, "900 K": 128}, "gap_of_these_bands_eV": 0.85}, "structure": {"origin_choice": 2, "cell": {"a": 10.999}, "sites": [["Zn", "8a", 0.125, 0.125, 0.125], ["Sc", "16d", 0.5, 0.5, 0.5], ["Se", "32e", 0.2545, 0.2545, 0.2545]], "relaxed_in": "r²SCAN", "starting_structure": "a calculated one from the Materials Project"}, "ground_state": {"method": "r²SCAN", "program": "dft", "energy_above_hull_meV_per_atom": 14, "magnetic_order": "none"}, "notes_on_the_results": {"notes": ["The bands are r²SCAN's, corrected by a fit to HSE06's own levels at 27 k-points. Near the edges the fit misses a point that is left out of it by about 1 meV, on average.", "The bands have a gap of 0.85 eV, against a gap of 0.38 eV in r²SCAN with spin–orbit coupling.", "Within 0.3 eV of their top, the valence bands have maxima at Γ (one valley, shared by 2 bands).", "The undoped crystal's own electrons and holes change the coefficient by 10 μV/K or more up to 10¹⁸ per cm³ at 900 K, and the second set's often at heavier doping and lower temperature too. Those values hang on the gap, and on giving electrons and holes the same relaxation time.", "The undoped values hang on the gap, and the coefficient above all on the assumption that electrons and holes have the same relaxation time. At 600 K they hold only for a perfect crystal, since a real one's defects can outnumber so few carriers. At 300 K the gap is too wide for the sums to give them.", "The remaining notes are on the crystal's structure and ground state.", "At its size, the gap in r²SCAN is typically 20 to 40% too narrow, by our tests, and can be under half the real one."]}, "run_times": {"this_property": ["r²SCAN+SOC single point with band energies, 4 runs (14 atoms, 4×4×4 k-mesh): from 11 s (bands at 10 k-points) to 25 s (bands at 31 k-points) on 16 vCPUs, summing to 67 s.", "Gaussian-process model of a hybrid's correction to the bands, 3 runs: 1 s each on 4 vCPUs (Intel Xeon), summing to 3 s.", "HSE06+SOC single point with band energies, 3 runs (14 atoms, 16 k-points, light settings): from 56 s to 4.2 min (both of those: bands at 9 k-points) on 32 vCPUs, summing to 6.9 min.", "BoltzTraP2, band interpolation and Boltzmann transport (14 atoms, 6 bands, 27 irreducible k-points): 3 s on 4 vCPUs (Intel Xeon).", "BoltzTraP2, band interpolation and search for valleys (14 atoms, 6 bands, 27 irreducible k-points): 2 s on 4 vCPUs (Intel Xeon).", "Together these used 4.0 vCPU-hours."]}}